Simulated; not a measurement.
{"formula": "Cs4Tc6S13", "space_group": "C2/c", "property": "refractive index and optical absorption", "method": {"name": "r²SCAN+rVV10 by independent particles, moved to HSE06's gap, without excitons, local fields, phonons or spin–orbit coupling", "program": "dft", "known_error": "In our tests on 54 crystals with direct gaps over 1.2 eV, it missed the refractive index measured below the gap by 3% on average, while Abbe numbers were about a quarter too high, and absorption near the edge was often only half the measured."}, "notes": ["The onsets share the error of HSE06's gap. In our tests on 150 semiconductors to which it gave 1 to 4 eV, HSE06 missed the measured gap by 0.3 eV on average, and was up to about 1 eV too narrow in ionic ones.", "Coordinates of k are in the reciprocal axes of the conventional cell.", "The remaining notes are on the crystal's structure and ground state.", "The gap in r²SCAN+rVV10 is typically 20 to 30% too narrow, by our tests."], "values": {"refractive_index_at_long_wavelengths": 2.84, "electronic_permittivity": 8.05, "refractive_index_at_589_nm": 3.55, "refractive_index_at_589_nm_by_polarisation": {"along b": 3.37, "at 49° from c": 3.49, "at 39° from a": 3.78}, "birefringence_at_long_wavelengths": 0.108, "birefringence_at_589_nm": 0.408, "abbe_number": null, "onset_of_direct_absorption_at_1_per_μm_eV": 1.76, "onset_above_band_gap_eV": 0.08, "onset_of_direct_absorption_at_10_per_μm_eV": 2.15, "direct_absorption_at_589_nm_per_μm": 6.5, "efficiency_of_an_ideal_solar_cell_0.5_μm_thick_by_direct_absorption_percent": 26.6}, "structure": {"cell": {"a": 9.969, "b": 17.118, "c": 13.585, "beta": 100.73}, "sites": [["Cs", "8f", 0.203, 0.0196, 0.2775], ["Cs", "8f", 0.2191, 0.3782, 0.4188], ["Tc", "8f", 0.1331, 0.2159, 0.0786], ["Tc", "8f", 0.1421, 0.205, 0.8905], ["Tc", "8f", 0.1519, 0.3415, 0.9771], ["S", "4e", 0, 0.8607, 0.25], ["S", "8f", 0.0071, 0.4642, 0.9373], ["S", "8f", 0.0419, 0.1812, 0.3264], ["S", "8f", 0.0464, 0.2614, 0.5516], ["S", "8f", 0.1321, 0.0911, 0.9949], ["S", "8f", 0.1483, 0.3428, 0.1524], ["S", "8f", 0.1667, 0.3226, 0.8048]], "relaxed_in": "r²SCAN+rVV10", "starting_structure": "a calculated one from the Materials Project"}, "ground_state": {"method": "r²SCAN+rVV10", "program": "dft", "energy_above_hull_meV_per_atom": 0, "magnetic_order": "none"}, "notes_on_the_results": {"notes": ["Every transition is moved up by 0.52 eV, which makes the least direct gap 1.69 eV, as in HSE06. That is also its band gap.", "The transition across r²SCAN+rVV10's least direct gap, at the zone-boundary point k = (0, 1, 0), is weak: its Kane energy 2|p|²/m is 0.03 eV, as a mean over polarisations. That is summed over the 2 transitions within about 0.03 eV of the lowest. The first transition at that point whose mean Kane energy is 1 eV or more lies 1.49 eV higher.", "Some polarisation reaches 1 per μm at 1.71 eV, and at 1.87 eV all of them do, a spread of 0.16 eV. The first polarisation lies at 23° from c and the last along b, 90° apart.", "Up to 9 eV, the mean ε₂, smoothed by 0.1 eV, has 5 peaks, of which the lowest in energy and the most prominent are 4.8 at 2.3 eV, 9.6 at 3.3 eV, 8.7 at 4.9 eV and 8.4 at 5.8 eV.", "Light of 589 nm lies above the direct gap, so the index there is the real part of a complex one, which we haven't tested and which can change fast with the wavelength. The mean index doesn't rise from 656 nm to 486, where it is 3.38 and 3.26, so it has no Abbe number.", "Sunlight (AM1.5G) offers 22.8 mA/cm² above the band gap of 1.69 eV, of which a film 500 nm thick on a mirror, with no reflection at its front, absorbs 20.8. With only the radiative loss of a perfect absorber with that gap, a film's efficiency would be 26.6%."]}, "run_times": {"this_property": ["HSE06 single point with band energies (46 atoms, 5 k-points, bands at 5 k-points): 50 s on 32 vCPUs (AMD EPYC).", "r²SCAN+rVV10 single point with independent-particle optics (46 atoms, 18 k-points, 471 bands, k·p interpolation between the k-points): 1.9 min on 16 vCPUs (AMD EPYC).", "r²SCAN+rVV10 single point with independent-particle optics (46 atoms, 18 k-points, 1 k-point for the optics, 128 empty bands): 55 s on 16 vCPUs (AMD EPYC).", "Together these used 72 vCPU-minutes."]}}